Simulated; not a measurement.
{"formula": "Ca2GeO4", "space_group": "Pnma", "property": "point defect", "of": {"defect": "interstitial O"}, "method": {"name": "r²SCAN supercell at one k-point, searched from several starting structures in PBEsol, relaxed in VASP, given its energies by single points in our DFT code, corrected for its size, and set against HSE06's band edges, with VASP's changes of energy in a larger supercell of 280 atoms", "program": "VASP 6.6.1 for the supercells' structures, with our DFT code for their energies, our DFT code for the band edges and the permittivity, and pydefect 0.10.1 for the correction", "known_error": "This sort of defect wasn't checked systematically, but donors' levels deeper than 0.1 eV were 0.4 eV from measured ones on average, and anion vacancies' 0.6 eV; formation energies were 0.5 eV off for Schottky and Frenkel pairs, nearly all in halides, and a like calculation of neutral oxygen vacancies was 0.8 eV off; those tests had no larger supercell. All those tests but the oxygen vacancies' had VASP's energies for the supercells, and not our DFT code's. The cells weren't relaxed again in our DFT code, which would usually change the energies only slightly. A capture's relaxation and emission peak are more sensitive to that."}, "notes": ["Charges from +2 to −2 were calculated, in a supercell of 112 atoms whose images lie 12.5 Å apart. There, at one mean-value k-point, away from Γ, VASP relaxed 43 defect structures with PBEsol, and then, with r²SCAN, the best at each charge that the defect held. A relaxation stops, often at its first step in the second functional, once it is predicted to gain under 4 meV more in the first or 8 meV in the second, and that gain is counted. One that runs out of steps may have up to 50 meV left. The size correction (after Kumagai and Oba) uses a static permittivity of 7.6 to 8.1 by axis.", "The remaining notes are on the crystal's structure and ground state.", "The gap in r²SCAN is typically 20 to 30% too narrow, by our tests."], "caution": "Some of these results are doubtful; see the notes after them.", "structure": {"cell": {"a": 11.388, "b": 6.778, "c": 5.238}, "sites": [["Ca", "4a", 0, 0, 0], ["Ca", "4c", 0.2204, 0.25, 0.4922], ["Ge", "4c", 0.4039, 0.25, 0.9303], ["O", "4c", 0.0461, 0.25, 0.7124], ["O", "4c", 0.4072, 0.25, 0.2634], ["O", "8d", 0.1637, 0.5438, 0.2837]], "relaxed_in": "r²SCAN", "starting_structure": "a measured one from the Crystallography Open Database"}, "values": {"host_band_gap_eV": 5.46, "stable_charges": [2, 1, 0, -1, -2], "transition_levels": [{"charges": "+2/+1", "above_valence_band_eV": 0.1, "below_conduction_band_eV": 5.36}, {"charges": "+1/0", "above_valence_band_eV": 1.24, "below_conduction_band_eV": 4.22}, {"charges": "0/-1", "above_valence_band_eV": 3.02, "below_conduction_band_eV": 2.45}, {"charges": "-1/-2", "above_valence_band_eV": 3.21, "below_conduction_band_eV": 2.26}], "formation_energy_with_fermi_level_at_valence_band_top_eV": {"+2": 0.83, "+1": 0.93, "0": 2.17, "-1": 5.19, "-2": 8.39}, "formation_energy_with_fermi_level_in_mid_gap_eV": 2.17, "growth_for_these_energies": {"favours_the_defect": "most", "chemical_potentials_from_elements_at_0_K_eV": {"O": -1.1}, "in_equilibrium_with": ["O₂ gas at 1000 K and 1 bar"]}, "opposite_growth": {"chemical_potentials_from_elements_at_0_K_eV": {"O": -3.37}, "in_equilibrium_with": ["elemental Ge", "solid CaO from the Materials Project"], "adds_to_formation_energy_eV": 2.27}, "unpaired_electrons": {"+2": 0, "+1": 1, "0": 0, "-1": 1, "-2": 0}, "capture_of_a_carrier": {"charge_before": -1, "captures": "hole", "zero_phonon_line_eV": 3.01, "relaxation_energy_eV": null, "mean_phonon_energy_meV": null, "huang_rhys_factor": null, "classical_barrier_to_nonradiative_capture_eV": null, "emission_peak_if_radiative_eV": null, "emission_width_at_300_K_eV": null}}, "ground_state": {"method": "r²SCAN", "program": "our DFT code", "energy_above_hull_meV_per_atom": 0, "magnetic_order": "none"}, "notes_on_the_results": {"notes": ["Aligned by the mean electrostatic potential, HSE06's valence-band top lies 0.79 eV below r²SCAN's, and its conduction-band bottom 0.34 eV above r²SCAN's, whose gap is 4.33 eV with the supercell's settings. Unless it is said below, a deep level stays put while those edges move, so its depth changes by that edge's shift.", "The formation energies and levels are from single points in our DFT code with r²SCAN, at the same k-point, on the structures that VASP relaxed: the perfect cell's and the defect's at charges of +2, +1, 0, −1 and −2. The elements' energies are our DFT code's too, as the chemical potentials are. The structures, the spins, the orbitals that decide which states count, the changes in the larger supercell and the relaxation that follows a capture are VASP's. So are r²SCAN's own gap and band edges above, and the energy by which the perfect crystal traps a carrier, which therefore compares only roughly with the energies here.", "With r²SCAN, VASP also relaxed the states that are stable or nearly so in a larger supercell, of 280 atoms whose images lie 16.9 Å apart, and corrected them likewise. That changed their energies by −0.01 eV at +2, −0.01 eV at +1, 0.00 eV at 0, +0.02 eV at −1 and +0.05 eV at −2. The results include those changes, while the structures, the relaxation that follows a capture and any other state's energy are the first cell's. Counting from the valence-band top, the first cell alone gave (+2/+1) at 0.10 eV; (+1/0) at 1.23 eV; (0/−1) at 3.00 eV; (−1/−2) at 3.18 eV.", "At a charge of −2, it has 1 Ge at 1.93 Å and 4 Ca at 2.32 to 2.72 Å. At a charge of −1, with one unpaired electron and 75% of the atoms' spin on one O, it has 1 Ge at 2.04 Å, 4 Ca at 2.38 to 2.72 Å and 2 O at 2.49 Å. At a charge of 0, it has 1 O at 1.51 Å, and one O atom has moved 0.7 Å away from it. At a charge of +1, with one unpaired electron and 79% of the atoms' spin on two O, it has 1 O at 1.38 Å. At a charge of +2, it has 2 O at 1.47 to 1.51 Å, and one O atom has moved 0.9 Å towards it.", "From its element at 0 K, whatever else that would form, it costs 1.10 eV less.", "At a charge of −1 the defect can capture a hole from the valence-band top, which frees 3.01 eV. The energy that the atoms then give to phonons is uncertain, since before they move the captured carrier may lie partly in a band, so it isn't given, and nor is what follows from it. Any error in HSE06's gap passes into these energies. The hole is taken from its band's edge, though by this method it first traps itself in this crystal, by 0.78 eV, which would lower the zero-phonon line by as much.", "That near the valence-band top, and at so high a charge, (+2/+1) may not lie in the gap at all, given the error of the correction for the cell's size.", "O₂ is taken as no richer than at 1000 K and 1 bar, and all else is at 0 K. With the Fermi level less than 1.27 eV below the conduction-band bottom its energy is below zero, so it would form until it had pushed the Fermi level back.", "The level (+2/+1) lies inside r²SCAN's own valence band, and would leave the gap if it moved with that edge to HSE06's. By this method, the last hole at a charge of +2 is bound hardly more deeply, if at all, than one that traps itself in the perfect crystal, which gains 0.78 eV with its self-interaction avoided. So it may belong or pass to the host, and that charge may not be stable. The charge −1 is stable by only 0.10 eV, which is within this method's error, so it may not be stable at all. Each charge's spin was chosen at a k-point that splits degenerate levels, and in PBEsol unless another came close there, so a higher one may be the true one. Only its likeliest places were calculated, so a lower one may have been missed. Only the nearest neighbours are listed, so longer bonds may be left out. HSE06 often makes so wide a gap too narrow, by a few tenths of an eV or, in the widest, by over 2 eV, so levels may lie further from one edge or both than is given, and one just inside the true gap may be missed. The edges' error also passes into the formation energies of charged states, and of those with a shallow or localised carrier.", "The remaining notes are on the crystal's structure and ground state.", "Learned potentials relaxed some other structures of this formula and put them higher, and DFT didn't calculate them, so one may still be lower."]}, "run_times": {"this_property": ["Our DFT code, r²SCAN single point, 7 runs: from 15 s (28 atoms, 24 k-points) to 4.0 min (113 atoms, 1 k-point, spin-polarised, charged cell) on 4 vCPUs, summing to 16 min.", "Our DFT code, HSE06 single point with band energies (28 atoms, 18 k-points, bands at 6 k-points): 3.6 min on 16 vCPUs (AMD EPYC).", "Our DFT code, r²SCAN single point with band energies (28 atoms, 64 k-points, bands at 4 k-points): 23 s on 16 vCPUs (AMD EPYC).", "Our DFT code, r²SCAN DFPT Γ-point phonons, permittivity and Born charges with their ground state (28 atoms, 24 k-points, further k-points of its own for the field's response): 71 s on 16 vCPUs (AMD EPYC).", "pydefect, finite-size charge corrections, 39 runs: 2 to 4 s each on 4 vCPUs (AMD EPYC), summing to 1.8 min.", "Its runs, timed or not, include those on the perfect crystal, and any on an element, but not those behind its hull of competing phases."]}}